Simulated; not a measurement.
{"formula": "C13H10N4O4", "space_group": "P-1", "property": "orbital make-up of the electronic states", "method": {"name": "r²SCAN+rVV10, with Löwdin's projections of the states", "program": "our DFT code", "known_error": "In our tests on 61 crystals, our DFT code and VASP agreed within 0.05 eV on a centre and 1 point on a share nine times in ten, but another choice of orbitals often changes a share by 10 to 60% of itself, and typically moves a centre by 0.1 eV, or by 0.3 for an early metal's d and 0.7 for a metal's p."}, "notes": ["Our DFT code projects the states on free atoms' orbitals, made orthogonal by Löwdin's method, and our own script averages over energy, so counts and shares are approximate.", "A shell's centre is the mean energy of the middle 80% of its filled states, over all its element's atoms, and its marks are the means around their 10% and 90% points. Its count includes its share of the bonds, so a formally empty shell has one too.", "Energies are from the valence-band top, and states are counted down to −12 eV. A shell may have gaps between its marks, so its centre is a mean and needn't be a level. Weight in a distant band can pull a mark far out, and the centre too.", "The shares of the highest filled and the lowest empty state are means over any states that are degenerate with them. Those within 0.3 eV can differ, since a flatter band nearby can outweigh that state.", "The rest of the states lies in shells that aren't named, such as most elements' outer s, or in no orbital, as between the atoms.", "The remaining notes are on the crystal's structure and ground state.", "In a crystal of molecules, the gap in r²SCAN+rVV10 was typically 35 to 45% narrower than by G₀W₀ in our tests."], "caution": "Some of these results are doubtful; see the notes after them.", "values": {"filled_shells": {"C 2p": {"electrons_per_atom": 2.7, "centre_eV": -5.03, "lower_mark_eV": -9.6, "upper_mark_eV": -1.2}, "H 1s": {"electrons_per_atom": 0.7, "centre_eV": -6.21, "lower_mark_eV": -10.2, "upper_mark_eV": -3.2}, "O 2p": {"electrons_per_atom": 4.4, "centre_eV": -3.57, "lower_mark_eV": -8.4, "upper_mark_eV": -1.4}, "N 2p": {"electrons_per_atom": 2.7, "centre_eV": -6.09, "lower_mark_eV": -9.4, "upper_mark_eV": -1.0}}, "shares_within_0.3_eV_of_the_valence_band_top_percent": {"C 2p": 51, "N 2p": 38, "O 2p": 8, "the rest": 1}, "shares_within_0.3_eV_of_the_conduction_band_bottom_percent": {"O 2p": 38, "C 2p": 34, "N 2p": 25, "the rest": 3}, "shares_of_the_highest_filled_state_percent": {"C 2p": 52, "N 2p": 38, "O 2p": 8, "the rest": 1}, "shares_of_the_lowest_empty_state_percent": {"O 2p": 36, "C 2p": 36, "N 2p": 24, "the rest": 3}}, "structure": {"cell": {"a": 7.472, "b": 8.648, "c": 10.096, "alpha": 75.79, "beta": 74.63, "gamma": 76.84}, "sites": [["C", "2i", 0.0333, 0.0718, 0.2389], ["C", "2i", 0.0616, 0.7271, 0.005], ["C", "2i", 0.0794, 0.3, 0.0463], ["C", "2i", 0.1104, 0.9539, 0.8111], ["C", "2i", 0.1269, 0.2002, 0.167], ["C", "2i", 0.1609, 0.854, 0.9329], ["C", "2i", 0.2575, 0.5063, 0.5599], ["C", "2i", 0.2903, 0.5601, 0.6689], ["C", "2i", 0.3187, 0.3465, 0.5427], ["C", "2i", 0.3799, 0.4501, 0.7654], ["C", "2i", 0.3731, 0.7891, 0.0892], ["C", "2i", 0.4075, 0.237, 0.6401], ["C", "2i", 0.4355, 0.2862, 0.7546], ["H", "2i", 0.0721, -0.0065, 0.332], ["H", "2i", 0.0895, 0.6514, 0.1026], ["H", "2i", 0.1559, 0.3972, 0.9918], ["H", "2i", 0.1832, 0.0542, 0.7565], ["H", "2i", 0.2463, 0.6862, 0.6768], ["H", "2i", 0.2969, 0.309, 0.4546], ["H", "2i", 0.3231, 0.6743, 0.1311], ["H", "2i", 0.3633, 0.9875, 0.932], ["H", "2i", 0.4052, 0.4905, 0.8512], ["H", "2i", 0.4594, 0.1124, 0.6283], ["O", "2i", 0.09, 0.7568, 0.4856], ["O", "2i", 0.1399, 0.5742, 0.3601], ["O", "2i", 0.3324, 0.1339, 0.3143], ["O", "2i", 0.3533, 0.3492, 0.1508], ["N", "2i", 0.1565, 0.6197, 0.4623], ["N", "2i", 0.2798, 0.2297, 0.2141], ["N", "2i", 0.3033, 0.886, 0.9808], ["N", "2i", 0.4893, 0.8307, 0.1429]], "relaxed_in": "r²SCAN+rVV10", "starting_structure": "a measured one from the Crystallography Open Database"}, "ground_state": {"method": "r²SCAN+rVV10", "program": "our DFT code", "energy_above_hull_meV_per_atom": 418, "magnetic_order": "none"}, "notes_on_the_results": {"notes": ["What a shell has below the lowest energy that is counted, as in the 2s bands of N, O and F, is left out, so its count can be short. That limit may run through a band here, so the marks and centres of H 1s may depend on it.", "The remaining notes are on the crystal's structure and ground state.", "Its volume ends 8% smaller than in the measured structure from which it began. The calculation leaves out thermal and zero-point expansion."]}, "run_times": {"this_property": ["Our DFT code, r²SCAN+rVV10 single point with density of states (62 atoms, 36 k-points, 336-point k-mesh for the density of states): 3.9 min on 16 vCPUs (Intel Xeon)."]}}